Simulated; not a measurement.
{"material": "Rh(111) on Ni₂B(101) (CuAl₂ structure)", "family": "metal films on borides", "design": {"metal": "Rh(111)", "substrate": "Ni2B(101)"}, "interface": "Rh(111) on Ni₂B(101) (CuAl₂ structure)", "metal_structure": "fcc", "model": "A clean film on a clean face, at 0 K. It is strained to a common cell with at least six of its atoms to a layer, and never to a smaller one or a multiple of that, even where the two lattices match, so it usually meets the face at many different sites. The work of adhesion is the work to part them, or twice the metal's surface energy if that is less. The contact angle follows from it by the Young–Dupré equation.", "method": "r²SCAN+rVV10 with PAW at 450 eV, in the DFT code. The learned potential PET-MAD searched for the face's reconstruction and the film's placing, and DFT relaxed the lowest that it found, with the ceramic's lower half held and the film's outer layers rigid. There is no dipole correction. Each material's crystal and surface energy, and an insulator's band edges, were calculated once beforehand, and aren't among this design's timed runs.", "check_against_measurements": {"summary": "The work of adhesion was compared with published wetting, mostly read at second hand (Samsonov 1973, Passerone 2006 and 2007, and others). Nearly all is of liquid drops, whose works were divided by 0.78, the median ratio of the liquids' measured tensions to the calculated surface energies. On 18 pairs, changes were 1.21 J/m² off, against 1.36 for predicting none. All 18 were calculated to wet fully, though 13 were measured at over 90°, perhaps on oxidised faces. Each value is then twice the metal's surface energy, whatever the substrate. With one disputed pair, Cu on TiB₂, the method is no better than predicting no change. The height is unchecked. Those pairs are all on TiB₂, ZrB₂ and HfB₂, so the other borides are unchecked, as are films of Sb, Bi and compounds.", "properties": {"work of adhesion": {"bar": "missed, with an error in a change of 1.21 J/m² where at most 0.45 was allowed, and 55% of signs right where 80% were needed", "least_change_taken_as_resolved": "1.3 J/m²"}}}, "work_of_adhesion_J_per_m2": 4.62, "work_to_part_J_per_m2": 4.62, "work_to_part_before_sides_relax_J_per_m2": 4.97, "work_to_part_by_PET_MAD_J_per_m2": 3.89, "given_back_as_sides_relax_J_per_m2": {"film": 0.18, "ceramic": 0.16}, "contact_angle_degrees": 43, "metal_surface_energy_J_per_m2": 2.67, "ceramic_surface_energy_mean_of_both_faces_J_per_m2": 2.85, "first_layer_above_highest_ceramic_atom_angstrom": 1.71, "first_layer_to_nearest_ceramic_atom": {"Rh–Ni": {"least_angstrom": 2.38, "mean_angstrom": 2.47, "film_atoms": 10, "film_atoms_near_the_least": 10, "near_means_within_angstrom": 0.35}, "Rh–B": {"least_angstrom": 2.08, "mean_angstrom": 2.47, "film_atoms": 10, "film_atoms_near_the_least": 6, "near_means_within_angstrom": 0.35}}, "in_the_top_angstrom_of_a_cell_of_the_bare_face": "2 Ni and 1 B", "area_angstrom2": 63.6, "film_principal_strains": [0.0602, -0.0342], "angle_as_laid_between_film_shortest_in_plane_bond_and_face_shortest_repeat_degrees": 25.0, "k_mesh": [5, 2, 1], "crystals": ["Ni₂B is indexed in I4/mcm, with a = 4.919 Å, c = 4.199 Å, as DFT relaxed it. It started from the Crystallography Open Database's entry 1511265, which PET-MAD relaxed first."], "structure_relaxed_by_PET_MAD": {"cell_angstrom": [[2.978, 3.915, 0.0], [-10.296, 7.831, 0.0], [0.0, 0.0, 27.786]], "elements": ["Ni", "Ni", "Ni", "Ni", "B", "B", "B", "B", "Ni", "Ni", "Ni", "Ni", "Ni", "Ni", "Ni", "Ni", "B", "B", "B", "B", "Ni", "Ni", "Ni", "Ni", "Ni", "Ni", "Ni", "Ni", "B", "B", "B", "B", "Ni", "Ni", "Ni", "Ni", "Ni", "Ni", "Ni", "Ni", "B", "B", "B", "B", "Ni", "Ni", "Ni", "Ni", "Ni", "Ni", "Ni", "Ni", "B", "B", "B", "B", "Ni", "Ni", "Ni", "Ni", "Ni", "Ni", "Ni", "Ni", "B", "B", "B", "B", "Ni", "Ni", "Ni", "Ni", "Rh", "Rh", "Rh", "Rh", "Rh", "Rh", "Rh", "Rh", "Rh", "Rh", "Rh", "Rh", "Rh", "Rh", "Rh", "Rh", "Rh", "Rh", "Rh", "Rh", "Rh", "Rh", "Rh", "Rh", "Rh", "Rh", "Rh", "Rh", "Rh", "Rh", "Rh", "Rh", "Rh", "Rh", "Rh", "Rh", "Rh", "Rh", "Rh", "Rh"], "positions_angstrom": [[-2.849, 7.312, 5.5], [-6.912, 7.312, 5.5], [2.299, 3.397, 5.5], [-1.764, 3.397, 5.5], [-4.889, 6.822, 5.764], [-8.952, 6.822, 5.764], [0.259, 2.906, 5.764], [-3.804, 2.906, 5.764], [-3.89, 4.948, 5.913], [-4.975, 8.863, 5.913], [-9.038, 8.863, 5.913], [0.173, 4.948, 5.913], [-1.871, 5.538, 6.981], [-5.934, 5.538, 6.981], [-7.019, 9.453, 6.981], [-0.786, 1.622, 6.981], [-5.967, 7.643, 7.244], [-10.03, 7.643, 7.244], [-0.819, 3.727, 7.244], [-4.882, 3.727, 7.244], [-3.939, 7.116, 7.56], [-8.002, 7.116, 7.56], [1.209, 3.201, 7.56], [-2.854, 3.201, 7.56], [-3.942, 5.039, 8.609], [-5.027, 8.955, 8.609], [-9.09, 8.955, 8.609], [0.121, 5.039, 8.609], [-1.905, 4.539, 8.866], [-5.968, 4.539, 8.866], [-7.053, 8.454, 8.866], [-0.82, 0.624, 8.866], [-1.963, 6.631, 9.126], [-6.026, 6.631, 9.126], [-7.111, 10.546, 9.126], [-0.878, 2.716, 9.126], [-4.022, 7.205, 10.223], [-8.081, 7.188, 10.223], [1.134, 3.28, 10.219], [-2.93, 3.288, 10.22], [-2.996, 5.38, 10.479], [-7.059, 5.382, 10.524], [-8.138, 9.282, 10.473], [-1.902, 1.458, 10.459], [-5.033, 4.863, 10.733], [-6.114, 8.761, 10.745], [0.132, 0.959, 10.738], [-0.957, 4.89, 10.736], [-2.038, 6.716, 11.82], [-6.084, 6.682, 11.853], [-7.193, 10.615, 11.799], [-0.949, 2.808, 11.778], [-4.092, 6.157, 12.057], [-5.198, 10.077, 12.071], [1.043, 2.295, 12.124], [-0.043, 6.207, 12.113], [-3.052, 4.39, 12.359], [-4.165, 8.25, 12.39], [-8.221, 8.297, 12.361], [1.049, 4.424, 12.344], [-5.123, 4.944, 13.502], [-6.223, 8.832, 13.503], [0.058, 1.074, 13.559], [-1.015, 4.972, 13.494], [-5.212, 7.11, 14.039], [-6.283, 10.987, 13.674], [0.003, 3.168, 13.569], [-1.117, 7.05, 13.704], [-3.197, 6.452, 13.851], [-7.283, 6.457, 13.841], [-8.284, 10.452, 13.889], [-2.071, 2.664, 13.853], [-1.108, 12.435, 15.525], [-1.614, 9.809, 15.799], [-3.124, 14.19, 15.668], [-3.542, 11.526, 15.848], [-5.144, 15.869, 15.859], [-5.682, 12.876, 15.795], [-7.279, 17.237, 15.825], [-7.575, 14.632, 15.622], [-9.14, 18.972, 15.741], [-9.734, 16.221, 15.713], [-3.084, 9.95, 17.951], [-0.556, 11.133, 17.918], [-5.138, 11.498, 17.965], [-2.563, 12.733, 17.965], [-7.151, 13.137, 17.974], [-4.663, 14.252, 17.924], [-9.23, 14.677, 17.911], [-6.72, 15.837, 17.957], [-11.283, 16.242, 17.977], [-8.787, 17.422, 17.948], [-2.092, 11.239, 20.099], [-2.551, 8.498, 20.099], [-4.151, 12.805, 20.099], [-4.61, 10.064, 20.099], [-6.21, 14.371, 20.099], [-6.67, 11.63, 20.099], [-8.269, 15.937, 20.099], [-8.729, 13.196, 20.099], [-10.329, 17.503, 20.099], [-10.788, 14.762, 20.099], [-1.099, 12.544, 22.286], [-1.559, 9.803, 22.286], [-3.159, 14.11, 22.286], [-3.618, 11.369, 22.286], [-5.218, 15.676, 22.286], [-5.677, 12.935, 22.286], [-7.277, 17.242, 22.286], [-7.736, 14.502, 22.286], [-9.336, 18.808, 22.286], [-9.795, 16.068, 22.286]]}, "structure_relaxed_by_DFT": {"cell_angstrom": [[2.978, 3.915, 0.0], [-10.296, 7.831, 0.0], [0.0, 0.0, 27.786]], "elements": ["Ni", "Ni", "Ni", "Ni", "B", "B", "B", "B", "Ni", "Ni", "Ni", "Ni", "Ni", "Ni", "Ni", "Ni", "B", "B", "B", "B", "Ni", "Ni", "Ni", "Ni", "Ni", "Ni", "Ni", "Ni", "B", "B", "B", "B", "Ni", "Ni", "Ni", "Ni", "Ni", "Ni", "Ni", "Ni", "B", "B", "B", "B", "Ni", "Ni", "Ni", "Ni", "Ni", "Ni", "Ni", "Ni", "B", "B", "B", "B", "Ni", "Ni", "Ni", "Ni", "Ni", "Ni", "Ni", "Ni", "B", "B", "B", "B", "Ni", "Ni", "Ni", "Ni", "Rh", "Rh", "Rh", "Rh", "Rh", "Rh", "Rh", "Rh", "Rh", "Rh", "Rh", "Rh", "Rh", "Rh", "Rh", "Rh", "Rh", "Rh", "Rh", "Rh", "Rh", "Rh", "Rh", "Rh", "Rh", "Rh", "Rh", "Rh", "Rh", "Rh", "Rh", "Rh", "Rh", "Rh", "Rh", "Rh", "Rh", "Rh", "Rh", "Rh"], "positions_angstrom": [[-2.849, 7.312, 5.5], [-6.912, 7.312, 5.5], [2.299, 3.397, 5.5], [-1.764, 3.397, 5.5], [-4.889, 6.822, 5.764], [-8.952, 6.822, 5.764], [0.259, 2.906, 5.764], [-3.804, 2.906, 5.764], [-3.89, 4.948, 5.913], [-4.975, 8.863, 5.913], [-9.038, 8.863, 5.913], [0.173, 4.948, 5.913], [-1.871, 5.538, 6.981], [-5.934, 5.538, 6.981], [-7.019, 9.453, 6.981], [-0.786, 1.622, 6.981], [-5.967, 7.643, 7.244], [-10.03, 7.643, 7.244], [-0.819, 3.727, 7.244], [-4.882, 3.727, 7.244], [-3.939, 7.116, 7.56], [-8.002, 7.116, 7.56], [1.209, 3.201, 7.56], [-2.854, 3.201, 7.56], [-3.942, 5.039, 8.609], [-5.027, 8.955, 8.609], [-9.09, 8.955, 8.609], [0.121, 5.039, 8.609], [-1.905, 4.539, 8.866], [-5.968, 4.539, 8.866], [-7.053, 8.454, 8.866], [-0.82, 0.624, 8.866], [-1.963, 6.631, 9.126], [-6.026, 6.631, 9.126], [-7.111, 10.546, 9.126], [-0.878, 2.716, 9.126], [-4.026, 7.2, 10.212], [-8.084, 7.183, 10.203], [1.128, 3.272, 10.198], [-2.934, 3.282, 10.204], [-2.996, 5.373, 10.466], [-7.056, 5.368, 10.496], [-8.138, 9.279, 10.457], [-1.9, 1.451, 10.436], [-5.032, 4.852, 10.726], [-6.112, 8.747, 10.734], [0.133, 0.94, 10.725], [-0.958, 4.876, 10.728], [-2.03, 6.712, 11.793], [-6.075, 6.678, 11.826], [-7.179, 10.604, 11.777], [-0.936, 2.796, 11.745], [-4.076, 6.145, 12.019], [-5.169, 10.063, 12.015], [1.069, 2.284, 12.057], [-0.022, 6.197, 12.051], [-3.043, 4.374, 12.332], [-4.146, 8.235, 12.383], [-8.205, 8.285, 12.33], [1.065, 4.412, 12.303], [-5.112, 4.919, 13.483], [-6.213, 8.848, 13.455], [0.062, 1.07, 13.499], [-1.003, 4.958, 13.43], [-5.2, 7.108, 13.951], [-6.278, 11.007, 13.646], [0.02, 3.165, 13.525], [-1.092, 7.016, 13.678], [-3.186, 6.407, 13.814], [-7.275, 6.451, 13.791], [-8.283, 10.446, 13.844], [-2.053, 2.635, 13.804], [-1.104, 12.439, 15.449], [-1.611, 9.822, 15.736], [-3.116, 14.185, 15.608], [-3.536, 11.527, 15.757], [-5.142, 15.878, 15.757], [-5.68, 12.875, 15.722], [-7.282, 17.248, 15.75], [-7.56, 14.627, 15.566], [-9.142, 18.991, 15.673], [-9.727, 16.244, 15.609], [-3.07, 9.966, 17.874], [-0.548, 11.132, 17.846], [-5.122, 11.512, 17.875], [-2.551, 12.74, 17.867], [-7.141, 13.141, 17.885], [-4.653, 14.27, 17.846], [-9.223, 14.683, 17.835], [-6.709, 15.848, 17.858], [-11.269, 16.254, 17.883], [-8.776, 17.434, 17.854], [-2.094, 11.235, 19.995], [-2.553, 8.494, 19.995], [-4.153, 12.801, 19.995], [-4.612, 10.06, 19.995], [-6.212, 14.367, 19.995], [-6.671, 11.626, 19.995], [-8.271, 15.933, 19.995], [-8.73, 13.193, 19.995], [-10.33, 17.499, 19.995], [-10.79, 14.759, 19.995], [-1.101, 12.54, 22.183], [-1.56, 9.799, 22.183], [-3.16, 14.106, 22.183], [-3.62, 11.365, 22.183], [-5.219, 15.672, 22.183], [-5.679, 12.932, 22.183], [-7.279, 17.238, 22.183], [-7.738, 14.498, 22.183], [-9.338, 18.804, 22.183], [-9.797, 16.064, 22.183]]}, "run_times": ["search of a film's placings with PET-MAD (112 atoms): 95 s on 16 vCPUs (AMD EPYC).", "r²SCAN+rVV10 relaxation of a slab, 5 runs (40 to 112 atoms): 91 to 358 s each on 16 vCPUs (AMD EPYC, Intel Xeon)."]}